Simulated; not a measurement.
{"film": "amorphous In–Ga oxide (In:Ga = 2:1)", "defect": "one added H", "series": "Added H atoms in amorphous In–Ga oxide (In:Ga = 2:1), from site to site", "method": "Plane-wave PAW DFT in our DFT code, at the one k-point (¼, ¼, ¼) and at the film's own fixed lattice. r²SCAN found the structures, with the middle of a smooth cutoff at 330 eV in the searches and then at 540 eV. HSE06, DD-PBE0 and HISS are single points at those structures, at 510 eV. DD-PBE0 has 1/ε∞ = 0.259 of exact exchange, by the film's calculated ε∞, and HISS is a double range-separated hybrid. An even number of electrons was relaxed without spin, and then tested for a lower magnetic state in r²SCAN, but in the hybrids only at saddles with a narrow gap. \"HSE06, relaxed\" is no single point, but has each structure converged again in HSE06. At each charge DFT relaxed starting structures about the site, and for a full shell that stayed there a learned potential proposed more. The lowest form at the site was taken, which needn't be the lowest in the cell. Where hops were searched, it then settled, step by step, into any lower minimum that it reaches with its electrons kept, either over less than 0.2 eV or, if that minimum is no hop away, by a way no higher than its lowest hop. Values are for the settled form unless they say otherwise. H was searched throughout one sphere, of radius 3.5 Å about an O, so its forms lie at different places. At +1 it's a hydroxyl. At −1 it was searched as H⁻ on metal, and separately as a hydroxyl beside two electrons that metals trap within 4.2 Å of the H, and a level takes the lower of those in each method unless it says otherwise. That second search mostly began by drawing two metals together as the O between them made way. It had no learned potential, hops or settling, so how fast its form arises is unknown, and charge 0 wasn't started from it. A formation energy has the Fermi level at the conduction edge, counts O from ½O₂ and H from ½H₂ at rest, and has Kumagai and Oba's correction for a charge's images. A level (q/q′) is the Fermi level at which those charges tie. Levels are counted from the same method's conduction edge in the perfect cell, with its atoms at rest, so a negative one is in the gap and a positive one in the band. That edge is at Γ, from a 2×2×2 mesh. Electrons that spread over more than a quarter of the atoms are the band's, and give no value. Atoms' shares and charges, lengths and harmonic wavenumbers are r²SCAN's. A free energy adds the ideal gas and three modes for each atom that comes or goes, and no other change in the film's vibrations or edges. To see whether the glass itself had relaxed, each full shell's form was undone, with any missing O put back in the best of up to 25 holes. A form one hop away wasn't, and may include such a gain. It's the end of one of the lowest few hops, and others may end lower. In, Ga and Zn count as bonded to O within 2.65, 2.35 and 2.5 Å, and to H within 2.45, 2.2 and 2.25. A bond to O is broken or made if it passes that by 0.15 Å on both sides. Coordinates are in Å from the O, the vacant site, the H or the middle of two H.", "film's_making": "The film is modelled by 8 cubic, periodic and stoichiometric cells of 180 atoms, with no surface and no hydrogen of their own. A learned potential cooled each from a melt, at 10 K/ps from 1,900 to 700 K, at no pressure. r²SCAN relaxed the cells to zero pressure, though a cube keeps a shear stress of about 1 GPa, and aged them: it put a vacancy (neutral, and +2) or a proton at each O, or a hydride beside each metal atom, relaxed, undid that and relaxed again, and kept any form that was over 0.04 eV lower with no O–O or metal–metal bond. A wider search can still find lower ones. A sputtered or ALD film isn't made so, and its structure may differ.", "known_errors": "At 34 sites r²SCAN's search was repeated with twice the effort and another seed. Of their 60 forms, 49 kept their energy within 0.05 eV. Seven came out lower, by up to 0.4 eV (about 30% of r²SCAN's gap), and four higher, by up to 0.75. Forms in five compositions were relaxed again in cells eight times as large, in r²SCAN at the lower cutoff and with no new search. Some bare vacancies then gave their electrons to the band, and fell by 0.4 to 1.5 eV (30% of r²SCAN's gap or more), so the small cell can hold forms that a film wouldn't. They were all three neutral ones whose filled level lay within 0.3 eV of the conduction edge, three of 13 from there to 0.7, and seven of nine at +1 within 0.6, but none of 13 deeper forms. With electrons kept at the defect, 39 levels moved by 0.05 eV (root mean square; 4% of that gap), and 81 formation energies by 0.06, but 20 others, in which more than five atoms move over 0.5 Å, by 0.18 (15%). At the same structures, 16 r²SCAN levels differed in VASP by 0.04 eV, and 40 formation energies by 0.07 (root mean squares; 3 and 5% of the gap). From each method's conduction edge, 29 levels lay on average 0.57 eV higher in r²SCAN than in the RPA with G₀W₀'s edge, and 0.40 higher in HSE06 (19 and 14% of G₀W₀'s gap). DD-PBE0's and HISS's differed from the RPA's by 2 and 5% of it (root mean squares), though their gaps are 17% wider. Those tests were made before the hydroxyl was searched at −1. With about twice the starts its energy stayed within 0.05 eV at 17 of 24 sites, fell at six, by up to 0.3 eV (about 25% of r²SCAN's gap), and rose at one, by 0.4. A site then also starts from the whole cell's other minima, which lowered about one in eight, by a median of 0.3 eV and up to 1.2. Others may be missed by as much. In cells eight times as large, 20 forms with two electrons trapped beside one H were relaxed again too. Five of the nine whose filled level lay over r²SCAN's conduction edge or within 0.3 eV of it gave them to the band, but none of 11 deeper ones. With their electrons kept, their levels moved by 0.05 eV (root mean square; 3% of r²SCAN's gap). With the hydroxyl, 13 r²SCAN levels differed in VASP by 0.02 eV (2% of the gap), and 11 lay on average 0.57 eV over the RPA's, HSE06's 0.36 over, DD-PBE0's 0.04 under and HISS's 0.06 over (19, 12, 1 and 2% of G₀W₀'s gap). The correction for images puts its whole charge at the H, which by a model of two point charges lowers its level by about 0.02 eV.", "lab_check": "We found no measured thermodynamic level or formation energy of this defect in an amorphous film, so those and their trends with composition are unchecked. r²SCAN and HSE06 make H a shallow donor in crystalline ZnO, In₂O₃ and β-Ga₂O₃, as H or muonium is observed to be, while DD-PBE0 and HISS put its (+1/−1) level 0.3 eV under β-Ga₂O₃'s conduction edge. In dense amorphous InGaZnO₄ each method makes the lowest H⁺ stabler than the lowest H⁻ up to the conduction edge, in all eight cells, and in HSE06 no neutral atom was stable at any of 58 sites, as measured carriers and muons imply. A hydroxyl beside two trapped electrons, which was searched after that check, is stabler than the cell's lowest H⁺ at the edge in one of them in DD-PBE0 and HISS, and in none in r²SCAN or HSE06. With no bar set, H⁻'s filled level there (at the 50 or so sites where it stood out from the valence band) was on average 27% shallower in HSE06 than a measured state that grows with H but may be OH's, and 3 to 6% deeper in HISS and DD-PBE0. Five of hydrogen's harmonic wavenumbers in crystalline ZnO and In₂O₃ were 5.3% from measured ones in r²SCAN (root mean square, with the stretches' anharmonicity taken out), which just misses our bar of 5%. HSE06's gap of amorphous InGaZnO₄ is 21% under measured ones, and DD-PBE0's and HISS's are 8 to 9% over.", "cell": {"atoms": "In48 Ga24 O108", "side_Å": 13.11, "film's_density_g/cm³": 6.44}, "site": "cell 8, site 142, an O that was chosen at random, apart from its cell's others", "cell's_gap_eV": {"r²SCAN": 1.36, "HSE06": 2.33, "DD-PBE0": 3.1, "HISS": 3.3, "HSE06, relaxed": 2.37}, "calculated_static_permittivity_in_the_correction": 14.8, "charges": [{"charge": "+1", "starting_structures": "60, of which 12 went to another place or bonding", "hydrogen_is": "a hydroxyl", "hydrogen": [{"nearest_O_Å": 0.998, "next_O_Å": 1.79, "between_those_O_Å": 2.74, "nearest_O's_metals": "In at 2.12 Å (6 O), In at 2.17 Å (6 O), In at 2.34 Å (6 O)", "Bader_charge_e": 0.61}], "from_the_chosen_site_Å": 3.47, "film's_change": {"furthest_move": "O by 0.76 Å", "move_over_0.5_Å": "1 O", "bonds_made": "1 Ga–O"}, "atoms_within_3.5_Å_xyz": "H 0.00 0.00 0.00; O 0.83 0.04 0.55; O -1.02 -0.17 -1.46; O -1.25 -1.60 1.06; In 0.81 -2.04 0.97; O -0.01 2.40 0.14; In 1.86 1.25 -0.93; In 0.14 1.62 2.13; Ga -2.29 -1.40 -0.45; Ga 0.17 -0.40 -2.90; In -1.31 2.07 -1.69; O 1.99 -0.61 -2.21; O 0.61 1.56 -2.65; O -3.36 0.06 -0.03; O 0.30 -3.27 -0.87; O -0.08 -0.29 3.39", "H's_wavenumbers_cm⁻¹": [3108, 1227, 963], "formation_energy_eV": {"r²SCAN": -0.77, "HSE06": -0.72, "DD-PBE0": -0.4, "HISS": -0.46, "HSE06, relaxed": -0.67}, "of_which_the_images'_correction_in_r²SCAN_eV": 0.09, "to_add_for_a_free_energy_eV": {"for its H, against 0.05 bar of H₂": {"100 °C": 0.45}}}, {"charge": "0", "searched_without": "any start from the hydroxyl beside trapped electrons, which with one electron may be a form too, and the lowest", "starting_structures": "2, of which 2 gave electrons to the conduction band", "no_form": "r²SCAN found none here, and the hybrids weren't tried."}, {"charge": "−1", "searched_as": "H⁻ on metal", "starting_structures": "45, of which 13 gave electrons to the conduction band and 4 went to another place or bonding", "hydrogen_is": "H on metal", "hydrogen": [{"nearest_O_Å": 2.424, "its_metals": "In at 1.83 Å (5 O), In at 1.98 Å (5 O)", "Bader_charge_e": -0.42}], "from_the_chosen_site_Å": 3.27, "film's_change": {"furthest_move": "O by 1.67 Å", "move_over_0.5_Å": "3 O and 1 In", "bonds_broken": "3 In–O", "bonds_made": "2 In–O"}, "atoms_within_3.5_Å_xyz": "H 0.00 0.00 0.00; In 0.91 -1.59 0.01; In 0.04 1.50 -1.29; O 1.82 1.59 -0.13; O -1.22 -2.23 0.19; O -2.04 1.04 -1.55; O -0.12 -0.56 -2.78; In -1.54 -1.44 2.11; O 0.51 -1.72 2.45; O 2.87 -0.93 0.66; O -2.98 -0.31 1.14; O -0.36 2.48 2.06; O 2.00 -2.05 -1.74; In 1.80 2.22 1.87", "H's_wavenumbers_cm⁻¹": [1472, 875, 678], "highest_filled_Kohn–Sham_level_with_over_8%_on_H,_where_near_or_over_the_valence_edge_eV": {"r²SCAN": -1.16, "HSE06": -2.06, "DD-PBE0": -2.82, "HISS": -2.93, "HSE06, relaxed": -2.1}, "formation_energy_eV": {"r²SCAN": 1.41, "HSE06": 1.13, "DD-PBE0": 0.78, "HISS": 0.58, "HSE06, relaxed": 1.1}, "of_which_the_images'_correction_in_r²SCAN_eV": 0.07, "to_add_for_a_free_energy_eV": {"for its H, against 0.05 bar of H₂": {"100 °C": 0.3}}}, {"charge": "−1", "searched_as": "a hydroxyl beside two trapped electrons", "starting_structures": "98, of which 70 gave electrons to the conduction band, 6 went to another place or bonding and 4 trapped their charge elsewhere in the film", "hydrogen_is": "a hydroxyl", "hydrogen": [{"nearest_O_Å": 0.982, "next_O_Å": 1.81, "between_those_O_Å": 2.59, "nearest_O's_metals": "In at 2.24 Å (5 O), In at 2.29 Å (6 O), In at 2.37 Å (6 O)", "Bader_charge_e": 0.59}], "trapped_electrons": {"of_the_highest_filled_level": "In with 4 O has 24% (and gains 0.71 e), In with 5 O has 6% (and gains 0.15 e), In with 5 O has 6% (and gains 0.17 e)", "closest_of_those_metals": "In–In at 3.15 Å, against 3.55 in the perfect film"}, "from_the_chosen_site_Å": 2.45, "film's_change": {"furthest_move": "O by 1.60 Å", "move_over_0.5_Å": "3 O", "bonds_broken": "4 In–O", "bonds_made": "1 In–O"}, "atoms_within_3.5_Å_xyz": "H 0.00 0.00 0.00; O -0.45 0.53 -0.70; O -0.52 -1.39 1.04; O 0.52 1.40 1.82; In -2.31 -0.69 0.12; O 1.91 -0.51 -1.49; In -0.08 -1.00 -2.28; In 0.67 2.44 -0.11; In -0.42 -0.18 2.85; O -2.33 0.66 1.80; Ga 0.10 -3.10 0.71; O -2.14 -1.55 -1.82; O -1.40 3.00 0.08; Ga 2.79 -1.74 -0.44; O -0.14 -3.12 -1.39; O 2.95 -1.25 1.33", "H's_wavenumbers_cm⁻¹": [3422, 1027, 862], "trapped_electrons'_Kohn–Sham_level_eV": {"r²SCAN": 0.07, "HSE06": -0.32, "DD-PBE0": -1.0, "HISS": -0.69, "HSE06, relaxed": -0.53}, "formation_energy_eV": {"r²SCAN": 1.54, "HSE06": 1.4, "DD-PBE0": 1.09, "HISS": 1.24, "HSE06, relaxed": 1.33}, "of_which_the_images'_correction_in_r²SCAN_eV": 0.06, "to_add_for_a_free_energy_eV": {"for its H, against 0.05 bar of H₂": {"100 °C": 0.45}}, "relaxed_at_+1,_in_r²SCAN_at_the_lower_cutoff": {"over_the_form_given_at_+1_eV": 0.24, "film's_furthest_atom_from_its_first_place_Å": 1.31}}], "level_(+1/−1)_from_the_conduction_edge_eV": {"r²SCAN": 1.09, "HSE06": 0.93, "DD-PBE0": 0.59, "HISS": 0.52, "HSE06, relaxed": 0.89}, "that_level_with_each_form_at_−1_eV": {"searched as H⁻ on metal": {"r²SCAN": 1.09, "HSE06": 0.93, "DD-PBE0": 0.59, "HISS": 0.52, "HSE06, relaxed": 0.89}, "searched as a hydroxyl beside two trapped electrons": {"r²SCAN": 1.16, "HSE06": 1.06, "DD-PBE0": 0.74, "HISS": 0.85, "HSE06, relaxed": 1.0}}, "stable_charge_at_the_conduction_edge,_before_any_hop": {"r²SCAN": "+1", "HSE06": "+1", "DD-PBE0": "+1", "HISS": "+1", "HSE06, relaxed": "+1"}, "those_methods_agree_on_it": true, "repeats": [{"method": "Exact exchange with RPA correlation in our DFT code, on r²SCAN's orbitals, with a screening cutoff of 200 eV and at the same k-point and structures. The program warns of so coarse a mesh, but in one InGaZnO₄ cell a 2×2×2 one moved a level and two barriers by under 0.01 eV (about 1% of a barrier). The gap and the edge are G₀W₀'s, on r²SCAN, with a 2×2×2 mesh and a screening cutoff of 100 eV, and the images' correction is r²SCAN's.", "cell's_gap_eV": 2.57, "level_(+1/−1)_with_the_first_form_at_−1,_from_the_conduction_edge_eV": 0.51}], "notes": ["In the first form at −1, the film doesn't go back once the defect is undone, but in r²SCAN stays 0.07 eV over where it began.", "In the second form at −1, in r²SCAN, the highest filled level lies over the conduction edge or within 0.3 eV of it, so in a larger cell the band may take its electrons.", "In the second form at −1, the film doesn't go back once the defect is undone, but in r²SCAN stays 0.45 eV over where it began."], "note_on_the_runs": "A run of rough relaxations has up to four, with the time of all and the steps of the longest.", "run_times": ["rough r²SCAN relaxations of a search, in our DFT code, 33 runs (180 to 181 atoms): 48 to 672 s each on 8 vCPUs (AMD EPYC).", "relaxations with a learned potential, and not DFT, 2 runs (181 atoms): 7 to 10 s each on one shared H100.", "r²SCAN relaxation and single point, in our DFT code, 6 runs (180 to 181 atoms): 176 to 322 s each on 8 vCPUs (AMD EPYC, Intel Xeon).", "single points in HSE06, DD-PBE0, HISS, with the search for lower states, in our DFT code, 3 runs (180 to 181 atoms): 38 to 61 s each on one H200.", "HSE06 relaxation and single point, in our DFT code, 3 runs (180 to 181 atoms): 20 to 25 s each on one H200.", "r²SCAN force constants by finite differences, in our DFT code, 3 runs (181 atoms): 220 to 736 s each on 8 vCPUs (AMD EPYC, Intel Xeon).", "the molecule H₂ in each method, in our DFT code (2 atoms): 61 s on one H200.", "rough r²SCAN relaxations of a search, in our DFT code, 27 runs (180 to 181 atoms): 310 to 2,321 s each on 4 vCPUs (AMD EPYC, Intel Xeon).", "single points in HSE06, DD-PBE0, HISS, with the search for lower states, in our DFT code (181 atoms): 48 s on one H100.", "HSE06 relaxation and single point, in our DFT code (181 atoms): 28 s on one H100.", "single point with r²SCAN, then GW, in our DFT code (180 atoms): 41 s on one H200.", "single point with r²SCAN, then the RPA, in our DFT code, 2 runs (181 atoms): 98 to 102 s each on one H200.", "single points in r²SCAN, HSE06, DD-PBE0, HISS, with the search for lower states, in our DFT code (180 atoms): 149 s on one H200.", "single points in HSE06, with the search for lower states, in our DFT code (180 atoms): 36 s on one H200."]}